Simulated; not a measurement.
{"formula": "Zr2FeAs", "space_group": "P2_1/m", "property": "orbital make-up of the electronic states", "method": {"name": "r²SCAN, with Löwdin's projections of the states", "program": "our DFT code", "known_error": "In our tests on 61 crystals, our DFT code and VASP agreed within 0.05 eV on a centre and 1 point on a share nine times in ten, but another choice of orbitals often changes a share by 10 to 60% of itself, and typically moves a centre by 0.1 eV, or by 0.3 for an early metal's d and 0.7 for a metal's p."}, "notes": ["Our DFT code projects the states on free atoms' orbitals, made orthogonal by Löwdin's method, and our own script averages over energy, so counts and shares are approximate.", "A shell's centre is the mean energy of the middle 80% of its filled states, over all its element's atoms, and its marks are the means around their 10% and 90% points. Its count includes its share of the bonds, so a formally empty shell has one too.", "Energies are from the Fermi level, and states are counted down to −12 eV, or −17 for Zr 4d, As 4s and As 4p. A shell may have gaps between its marks, so its centre is a mean and needn't be a level. Weight in a distant band can pull a mark far out, and the centre too.", "Densities of states are of both spins, and are converged to about 5%, except beside narrow peaks and in dips. Those at the Fermi level are averaged over about 0.1 eV, so beside a steep edge they take in its tail.", "The rest of the states lies in shells that aren't named, such as most elements' outer s, or in no orbital, as between the atoms. Most metals' empty p shells aren't projected on, so their neighbours' counts and shares take in part of that weight.", "The remaining notes are on the crystal's structure and ground state.", "r²SCAN puts the magnetic metals Cr, Fe and Co too low in energy beside many of their compounds, so one that has been made can seem unstable, most of all where that element is among its competing phases.", "r²SCAN can give a metal moments that are too large, or that the real one lacks, and can choose the wrong order."], "structure": {"cell": {"a": 5.426, "b": 3.691, "c": 7.712, "beta": 109.87}, "sites": [["Zr", "2e", 0.2033, 0.25, 0.4194], ["Zr", "2e", 0.7282, 0.25, 0.9362], ["Fe", "2e", 0.1208, 0.25, 0.7858], ["As", "2e", 0.631, 0.25, 0.2873]], "relaxed_in": "r²SCAN", "starting_structure": "a calculated one from the Alexandria database"}, "values": {"filled_shells": {"Zr 4d": {"electrons_per_atom": 3.1, "centre_eV": -1.97, "lower_mark_eV": -5.3, "upper_mark_eV": -0.4}, "Fe 3d": {"electrons_per_atom": 6.7, "centre_eV": -2.28, "lower_mark_eV": -3.9, "upper_mark_eV": -0.8}, "As 4s": {"electrons_per_atom": 1.5, "centre_eV": -12.0, "lower_mark_eV": -12.4, "upper_mark_eV": -8.8}, "As 4p": {"electrons_per_atom": 3.8, "centre_eV": -4.14, "lower_mark_eV": -5.7, "upper_mark_eV": -1.6}}, "states_at_the_fermi_level_per_eV_per_atom": 0.52, "mean_states_per_eV_per_atom_in_ranges_from_the_fermi_level": {"−1.5 to 0 eV": 0.98, "−0.3 to 0 eV": 0.68, "0 to 0.3 eV": 0.68, "0 to 1.5 eV": 0.68}, "shares_at_the_fermi_level_percent": {"Zr 4d": 58, "Fe 3d": 27, "As 4p": 5, "As 4s": 1, "the rest": 10}, "states_at_the_fermi_level_per_eV_per_atom_of_its_element": {"Zr 4d": 0.6, "Fe 3d": 0.56, "As 4s": 0.013, "As 4p": 0.1}}, "ground_state": {"method": "r²SCAN", "program": "our DFT code", "energy_above_hull_meV_per_atom": 140, "magnetic_order": "antiferromagnetic"}, "notes_on_the_results": {"notes": ["Within 1.5 eV of the Fermi level the density of states, per eV and atom and averaged over about 0.1 eV, is highest (1.46) at −1.35 eV. It stays above half of that from −2.28 to −0.68 eV, which reaches beyond those 1.5 eV. Within 1.5 eV of the Fermi level it is lowest (0.42) at +0.60 eV."]}, "run_times": {"this_property": ["Our DFT code, r²SCAN single point with density of states (8 atoms, 350 k-points, 2,106-point k-mesh for the density of states, spin-polarised): 96 s on 16 vCPUs (AMD EPYC)."]}}